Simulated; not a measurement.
{"material": "amorphous Ti₀.₉Be₀.₁O₁.₉ on GaN", "family": "amorphous insulators on GaN and silicon carbide", "design": {"channel": "GaN", "host": "Ti", "guest": "Be", "share": 0.1, "nitrogen": 0}, "what": "one cell of amorphous Ti₀.₉Be₀.₁O₁.₉", "formula": "Be4Ti33O70", "method": "Quenched from the melt with the learned potential PET-MAD, which also gave the vibrations, and relaxed with its cell in r²SCAN (our DFT code). The gap with vibrations is from one snapshot, so its difference from the gap at rest is noisy. A gap is at Γ. It passes over one filled level for every 20 anions, and up to as many empty ones that are spread over fewer than ten atoms. The number of empty levels that are passed over is 1 in r²SCAN, 1 in HSE06, and in dielectric-dependent PBE0 1 at rest and 3 in the snapshot. So those four gaps may not all end on the same level. With 1 empty level passed over in each, and the same filled ones, the gaps would be 3.38, 4.56, 5.06 and 4.81 eV. Our DFT code is version 0.2.0, and VASP is version 6.6.1, in our patched build r10. PET-MAD gives forces in two ways, as the gradient of its energy and by a quicker direct prediction, which needn't agree with it. This cell was quenched with the gradient, and the glasses in the method's own check against measurements with the direct forces. The optical permittivity is from r²SCAN in VASP.", "check_against_measurements": {"summary": "Barriers for holes were compared with 18 photoemission values from three groups, mostly of simple oxides on GaN. A change of insulator within one group's values was 0.63 eV off, against 1.03 eV for predicting no change, but among the metal oxides alone it was hardly better than predicting no change. Barriers for electrons failed the same check (1.6 eV off, no better than no change), and oxynitrides, the interface's own dipole and the other properties are unchecked.", "properties": {"barrier for holes": {"bar": "missed, with an error in a change of 0.63 eV, where 0.5 was allowed and predicting no change gives 1.03", "least_change_taken_as_resolved": "0.65 eV"}}, "failed": {"barrier for electrons": "an error in a change of 1.63 eV, against a bar of 0.50 and 1.60 for predicting no change"}}, "known_limit": "Against 12 measured cases on GaN and SiC, ten of this method's conduction edges were within about 0.8 eV, as often high as low. MgO's was about 3 eV too low, and that of an oxide of Al and Ti 1.5 eV too high. So a change in the barrier for electrons between insulators was no better than predicting none.", "caveats": ["By our own rule, a cell is partly crystallised if its cations' strongest Bragg peak is over half a perfect crystal's. Glassy ones have 0.15 to 0.4 of it, and some lie between.", "The hybrid's gaps of these glasses can miss those of real films by about 2 eV either way. Silica's is 9.9 eV against a measured 8.9 (Afanas'ev and Stesmans, 2000), and MgO's barriers on GaN are 2.3 eV for holes and 0.1 for electrons, against a measured 1.2 and 2.8 (Supardan and colleagues, 2019)."], "quench_ps": 14.4, "partly_crystallised": false, "density_g_cm3": 3.23, "optical_permittivity_zz": 4.511, "gap_ev": {"r2scan": 3.376, "hse06": 4.565, "dielectric_dependent_pbe0": 5.06, "dielectric_dependent_pbe0_with_vibrations": 4.94}, "cations": {"Be": {"anions_around": 4.0, "median_bond_angstrom": 1.651}, "Ti": {"anions_around": 5.091, "median_bond_angstrom": 1.905}}, "largest_force_left_ev_angstrom": 0.019, "structure_from_learned_potential": {"lattice_angstrom": [[11.185, 0.0, 0.0], [0.0, 11.185, 0.0], [0.0, 0.0, 11.185]], "sites_fractional": [["O", 0.2157, 0.0364, 0.0174], ["O", 0.9175, 0.2439, 0.7557], ["O", 0.6876, 0.723, 0.0796], ["O", 0.1152, 0.5083, 0.123], ["O", 0.4889, 0.4035, 0.8324], ["O", 0.3667, 0.121, 0.6059], ["Ti", 0.1765, 0.0579, 0.1889], ["Ti", 0.8261, 0.6621, 0.6601], ["Ti", 0.7645, 0.4194, 0.0008], ["O", 0.6696, 0.8955, 0.93], ["Ti", 0.1458, 0.6266, 0.0282], ["O", 0.1861, 0.7641, 0.7494], ["O", 0.2242, 0.9141, 0.5596], ["Ti", 0.2349, 0.6264, 0.4076], ["Ti", 0.8586, 0.0301, 0.2519], ["O", 0.1766, 0.4858, 0.3386], ["Ti", 0.6404, 0.4474, 0.7442], ["O", 0.2984, 0.933, 0.1985], ["O", 0.8646, 0.0368, 0.9102], ["O", 0.9892, 0.6761, 0.6597], ["Ti", 0.7697, 0.2064, 0.7076], ["Ti", 0.5899, 0.7093, 0.2072], ["Ti", 0.0675, 0.8707, 0.6866], ["O", 0.5427, 0.5474, 0.6513], ["O", 0.7235, 0.0502, 0.7234], ["O", 0.6129, 0.3554, 0.0666], ["Ti", 0.9733, 0.7315, 0.2494], ["O", 0.406, 0.7819, 0.6282], ["O", 0.8081, 0.4627, 0.1503], ["O", 0.9964, 0.8867, 0.5265], ["Be", 0.0578, 0.4811, 0.2487], ["O", 0.8161, 0.1786, 0.3033], ["O", 0.3816, 0.3689, 0.5941], ["O", 0.3041, 0.7874, 0.3938], ["Ti", 0.9325, 0.1315, 0.0146], ["O", 0.0583, 0.2118, 0.9482], ["Ti", 0.6436, 0.7094, 0.9218], ["O", 0.8401, 0.2537, 0.0706], ["O", 0.9107, 0.4265, 0.9201], ["Be", 0.3845, 0.8749, 0.31], ["O", 0.0337, 0.7349, 0.1039], ["O", 0.0633, 0.443, 0.6998], ["O", 0.4809, 0.9024, 0.0534], ["Ti", 0.3338, 0.4392, 0.8841], ["Ti", 0.3254, 0.9078, 0.0278], ["Ti", 0.8681, 0.3223, 0.2287], ["Be", 0.3543, 0.8613, 0.5125], ["O", 0.9348, 0.8744, 0.7688], ["O", 0.769, 0.801, 0.5732], ["O", 0.2169, 0.6009, 0.5602], ["Ti", 0.3551, 0.7567, 0.7732], ["O", 0.6928, 0.3065, 0.8474], ["Ti", 0.7967, 0.5562, 0.357], ["Ti", 0.4906, 0.476, 0.3157], ["O", 0.5738, 0.1497, 0.4543], ["O", 0.2772, 0.7539, 0.0192], ["O", 0.5399, 0.3617, 0.4077], ["O", 0.4233, 0.9624, 0.4249], ["O", 0.6777, 0.5419, 0.9172], ["O", 0.301, 0.2501, 0.3934], ["O", 0.0238, 0.3401, 0.2541], ["O", 0.4762, 0.7013, 0.898], ["Ti", 0.3918, 0.5258, 0.6015], ["Ti", 0.2405, 0.3382, 0.2744], ["O", 0.1016, 0.7296, 0.3574], ["O", 0.5666, 0.122, 0.9633], ["O", 0.5309, 0.8377, 0.2885], ["O", 0.1259, 0.0157, 0.7371], ["Ti", 0.1202, 0.5908, 0.7187], ["O", 0.3974, 0.5621, 0.4249], ["Ti", 0.0163, 0.3507, 0.8303], ["Ti", 0.6108, 0.0033, 0.0554], ["O", 0.8102, 0.185, 0.5448], ["O", 0.7427, 0.9686, 0.3795], ["O", 0.8061, 0.5871, 0.5062], ["O", 0.4605, 0.6441, 0.1478], ["O", 0.5603, 0.0619, 0.2136], ["O", 0.349, 0.9143, 0.832], ["O", 0.9576, 0.8968, 0.3079], ["Ti", 0.5692, 0.004, 0.358], ["O", 0.15, 0.032, 0.3484], ["O", 0.7851, 0.3862, 0.3717], ["Ti", 0.5422, 0.2845, 0.9494], ["O", 0.9538, 0.5688, 0.2923], ["Ti", 0.7834, 0.9296, 0.8137], ["O", 0.3138, 0.5454, 0.9978], ["O", 0.6299, 0.5732, 0.3028], ["O", 0.3734, 0.3001, 0.9929], ["O", 0.66, 0.322, 0.6226], ["O", 0.3038, 0.1493, 0.8328], ["Ti", 0.8377, 0.8518, 0.4431], ["Ti", 0.7028, 0.2658, 0.4646], ["Ti", 0.133, 0.8913, 0.4243], ["Ti", 0.4194, 0.2315, 0.5052], ["O", 0.7732, 0.0035, 0.1254], ["Be", 0.3958, 0.6593, 0.0214], ["O", 0.3742, 0.4053, 0.223], ["O", 0.8076, 0.7344, 0.3208], ["O", 0.7823, 0.5165, 0.7171], ["O", 0.0051, 0.0665, 0.1536], ["O", 0.2193, 0.2131, 0.1582], ["O", 0.3136, 0.5632, 0.7546], ["Ti", 0.234, 0.2098, 0.9646], ["O", 0.0944, 0.5899, 0.8818], ["Ti", 0.2851, 0.0342, 0.7251], ["O", 0.194, 0.3546, 0.8708], ["O", 0.7442, 0.7426, 0.7929]]}, "structure_after_r2scan": {"lattice_angstrom": [[10.761, 0.121, 0.095], [0.121, 11.472, 0.202], [0.095, 0.202, 11.399]], "sites_fractional": [["O", 0.2221, 0.0456, 0.0267], ["O", 0.9274, 0.2448, 0.7389], ["O", 0.7008, 0.7486, 0.0977], ["O", 0.107, 0.5151, 0.1212], ["O", 0.4987, 0.4182, 0.8302], ["O", 0.3808, 0.109, 0.6071], ["Ti", 0.1813, 0.0638, 0.1963], ["Ti", 0.809, 0.6639, 0.6693], ["Ti", 0.7762, 0.4396, 0.0149], ["O", 0.6755, 0.9037, 0.9395], ["Ti", 0.138, 0.6325, 0.027], ["O", 0.1884, 0.7658, 0.7478], ["O", 0.1991, 0.8713, 0.5322], ["Ti", 0.2385, 0.6277, 0.4073], ["Ti", 0.8541, 0.0325, 0.2536], ["O", 0.186, 0.492, 0.3314], ["Ti", 0.6315, 0.4287, 0.7118], ["O", 0.2869, 0.9227, 0.2058], ["O", 0.8567, 0.0599, 0.9063], ["O", 0.9772, 0.6844, 0.6666], ["Ti", 0.7779, 0.1975, 0.6945], ["Ti", 0.5971, 0.7106, 0.2144], ["Ti", 0.073, 0.871, 0.6738], ["O", 0.5326, 0.5365, 0.6272], ["O", 0.7204, 0.0469, 0.7186], ["O", 0.63, 0.3571, 0.0444], ["Ti", 0.9652, 0.7282, 0.2499], ["O", 0.4078, 0.8064, 0.632], ["O", 0.822, 0.4629, 0.1634], ["O", 0.967, 0.8897, 0.5226], ["Be", 0.0646, 0.4879, 0.2516], ["O", 0.8119, 0.1804, 0.3053], ["O", 0.3837, 0.3485, 0.6024], ["O", 0.339, 0.7563, 0.392], ["Ti", 0.9301, 0.1343, 0.0188], ["O", 0.0593, 0.2075, 0.9438], ["Ti", 0.6527, 0.7271, 0.9382], ["O", 0.8537, 0.2594, 0.0836], ["O", 0.9085, 0.4159, 0.9115], ["Be", 0.3856, 0.8617, 0.3083], ["O", 0.018, 0.7348, 0.1034], ["O", 0.0656, 0.4515, 0.7055], ["O", 0.476, 0.906, 0.0541], ["Ti", 0.3356, 0.4478, 0.8898], ["Ti", 0.3161, 0.9063, 0.0364], ["Ti", 0.8804, 0.3233, 0.2337], ["Be", 0.3477, 0.8481, 0.5051], ["O", 0.9434, 0.8909, 0.7688], ["O", 0.7411, 0.7862, 0.5698], ["O", 0.2128, 0.5999, 0.5598], ["Ti", 0.3613, 0.7688, 0.7743], ["O", 0.6818, 0.2864, 0.8144], ["Ti", 0.7977, 0.5492, 0.375], ["Ti", 0.4951, 0.4634, 0.3222], ["O", 0.5726, 0.1379, 0.4489], ["O", 0.2699, 0.7554, 0.0235], ["O", 0.5461, 0.3434, 0.4074], ["O", 0.4046, 0.9549, 0.4171], ["O", 0.705, 0.5743, 0.9628], ["O", 0.2981, 0.2495, 0.3968], ["O", 0.0415, 0.3449, 0.261], ["O", 0.4817, 0.7087, 0.8988], ["Ti", 0.3751, 0.5043, 0.6011], ["Ti", 0.2418, 0.3389, 0.2749], ["O", 0.107, 0.7386, 0.3455], ["O", 0.5638, 0.1255, 0.9668], ["O", 0.5365, 0.8431, 0.2837], ["O", 0.1463, 0.0089, 0.7079], ["Ti", 0.1165, 0.5966, 0.7249], ["O", 0.3927, 0.5331, 0.4302], ["Ti", 0.0189, 0.3445, 0.8232], ["Ti", 0.6063, 0.0078, 0.0598], ["O", 0.8202, 0.1645, 0.537], ["O", 0.7319, 0.968, 0.3741], ["O", 0.8057, 0.5752, 0.5212], ["O", 0.4702, 0.6559, 0.1402], ["O", 0.5439, 0.0653, 0.2092], ["O", 0.3499, 0.9156, 0.8408], ["O", 0.9436, 0.8909, 0.3015], ["Ti", 0.553, 0.0028, 0.3522], ["O", 0.132, 0.0378, 0.3489], ["O", 0.7978, 0.3812, 0.3765], ["Ti", 0.5554, 0.2855, 0.9345], ["O", 0.9576, 0.5712, 0.3029], ["Ti", 0.7889, 0.9427, 0.8199], ["O", 0.3166, 0.5537, 0.9965], ["O", 0.6304, 0.5661, 0.3083], ["O", 0.3826, 0.305, 0.9872], ["O", 0.677, 0.316, 0.5998], ["O", 0.3039, 0.1574, 0.8363], ["Ti", 0.816, 0.8446, 0.4449], ["Ti", 0.7151, 0.2457, 0.4486], ["Ti", 0.0971, 0.8938, 0.4111], ["Ti", 0.4219, 0.2253, 0.5035], ["O", 0.7756, 0.0198, 0.1239], ["Be", 0.398, 0.6656, 0.0202], ["O", 0.3843, 0.4011, 0.2221], ["O", 0.797, 0.7264, 0.3328], ["O", 0.7549, 0.5236, 0.7369], ["O", 0.0069, 0.0684, 0.1565], ["O", 0.2271, 0.2158, 0.1609], ["O", 0.307, 0.5545, 0.7531], ["Ti", 0.239, 0.2158, 0.9702], ["O", 0.0853, 0.6009, 0.8833], ["Ti", 0.3034, 0.0422, 0.7369], ["O", 0.1921, 0.3619, 0.8836], ["O", 0.7472, 0.7541, 0.8004]]}, "run_times": ["r²SCAN and HSE06 on the channel's crystal in our DFT code (4 atoms): 11 s on 16 vCPUs (Intel Xeon).", "melt and quench of the insulator on the channel with PET-MAD, 10 runs (290 atoms): 1,353 to 1,752 s each on 16 vCPUs (AMD EPYC).", "r²SCAN relaxation of the stack in our DFT code, 10 runs (380 atoms): 423 to 1,025 s each on 16 vCPUs (Intel Xeon).", "melt, quench and vibrations of the glass with PET-MAD, on its energy's gradient, 6 runs (107 atoms): 2,519 to 2,680 s each on 4 vCPUs (Intel Xeon).", "r²SCAN relaxation of the glass in our DFT code, 6 runs (107 atoms): 161 to 912 s each on 16 vCPUs (AMD EPYC, Intel Xeon).", "levels of the glass in our DFT code, once with HSE06 and twice with dielectric-dependent PBE0, 6 runs (107 atoms): 294 to 857 s each on 16 vCPUs (AMD EPYC, Intel Xeon)."]}